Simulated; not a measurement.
{"formula": "Na2Mn(CO3)2", "space_group": "R-3", "property": "band gap", "method": {"name": "HSE06, without phonons or spin–orbit coupling", "program": "dft"}, "notes": ["Whether the gap is direct is judged in the zone of the magnetic cell, which is twice as large as the crystal's primitive cell and folds its bands.", "Excitations within a partly filled d shell can absorb light far below this gap.", "The remaining notes are on the crystal's structure and ground state.", "r²SCAN+U can choose the wrong magnetic order, or give one to a crystal that really has none."], "structure": {"cell": {"a": 4.985, "c": 16.76}, "sites": [["Na", "6c", 0, 0, 0.1939], ["Mn", "3a", 0, 0, 0], ["C", "6c", 0, 0, 0.4128], ["O", "18f", 0.0503, 0.4434, 0.2527]], "relaxed_in": "r²SCAN+U (U = 1.7 eV on Mn)", "starting_structure": "a calculated one, made by putting other elements into a structure from the Materials Project or the Crystallography Open Database and relaxing it with the learned potential PET-OMat"}, "values": {"band_gap_eV": 5.13, "gap_type": "direct", "least_direct_gap_eV": 5.13, "sizes_of_the_largest_moments_within_atomic_spheres_μB": {"Mn": 4.29}}, "ground_state": {"method": "r²SCAN+U", "program": "dft", "energy_above_hull_meV_per_atom": 0, "band_gap_eV": 4.09, "magnetic_order": "antiferromagnetic"}, "notes_on_the_results": {"on_the_method": {"known_error": "We have no test on such salts of divalent manganese, and in our tests on ten ionic halides without moments, to which it gave 4 to 6 eV, HSE06 was 1.1 to 2.6 eV narrower than the measured band gap."}}, "run_times": {"this_property": ["HSE06 single point with band energies (22 atoms, 24 k-points, bands at 5 k-points, spin-polarised): 49 s on 16 vCPUs (Intel Xeon)."]}}